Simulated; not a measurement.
{"formula": "Li2MnTiSe4", "space_group": "P2/m", "property": "band gap", "method": {"name": "HSE06, without phonons or spin–orbit coupling", "program": "dft", "known_error": "In our tests HSE06 and r²SCAN disagreed on which magnets are half-metals, as on Co₂MnSi and Co₂FeSi, and we have no test of one spin's gap against measurement."}, "notes": ["HSE06 exaggerates a metal's splitting of the spins, and can make a half-metal of one that really has no such gap, or no moments.", "The calculation keeps the crystal's symmetry, so it could miss a gap that needs orbitals or charges to order, or atoms to pair.", "The remaining notes are on the crystal's structure and ground state.", "Without a U, r²SCAN can turn an insulating sulfide or selenide with moments into a metal, as r²SCAN did GaV₄S₈ in our tests, though most such metals had no gap in HSE06 either.", "r²SCAN can give a metal moments that are too large, or that the real one lacks, and can choose the wrong order."], "values": {"band_gap_eV": 0.0, "gap_of_one_spin_eV": 0.87}, "structure": {"cell": {"a": 6.583, "b": 3.711, "c": 6.687, "beta": 109.21}, "sites": [["Li", "1a", 0, 0, 0], ["Li", "1e", 0.5, 0.5, 0], ["Mn", "1f", 0, 0.5, 0.5], ["Ti", "1g", 0.5, 0, 0.5], ["Se", "2m", 0.2503, 0, 0.7304], ["Se", "2n", 0.2656, 0.5, 0.2633]], "relaxed_in": "r²SCAN", "starting_structure": "a calculated one from the Alexandria database"}, "ground_state": {"method": "r²SCAN", "program": "dft", "energy_above_hull_meV_per_atom": 17, "band_gap_eV": 0.0, "magnetic_order": "ferromagnetic"}, "notes_on_the_results": {"notes": ["The valence and conduction bands overlap, by at least 0.22 eV.", "It is a half-metal in HSE06: the minority spin has a gap of 0.87 eV, with the Fermi level about 0.7 eV above the gap's lower edge.", "In r²SCAN it is a half-metal too."]}, "run_times": {"this_property": ["HSE06 single point with band energies, 2 runs (8 atoms, 96 k-points, bands at 10 k-points, spin-polarised): 62 to 83 s each on 16 vCPUs (Intel Xeon).", "PBEsol+U single point, 6 runs (8 atoms, 16 k-points, spin-polarised): 6 to 20 s each on 4 vCPUs (Intel Xeon), summing to 52 s.", "PBEsol+U search for the lowest filling of the orbitals (8 atoms, 16 k-points, spin-polarised, light settings): 2.6 min on 4 vCPUs (Intel Xeon).", "Together these used 53 vCPU-minutes."]}}